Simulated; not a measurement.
{"defect": "a dangling bond on C, backed by three C (a C on a Si site of the top layer)", "passivant": "As in place of the C", "place": "1.1 Å into the 4H-SiC from interface 1, the Si face, (0001), of 4H-SiC under SiO₂", "stack": "SiO₂ on the polar faces of 4H-SiC (model 4)", "series": ["one dangling bond's passivants (at H183, a dangling bond on C, backed by three C (a C on a Si site of the top layer)) in a stack of SiO₂ on the polar faces of 4H-SiC (model 4), by the passivant"], "model": "The clean cell has 280 atoms and is 11.1 × 11.1 Å in the plane. It repeats 15 Å of 4H-SiC and 11 Å of amorphous SiO₂, with no vacuum. In the plane the 4H-SiC has r²SCAN's lattice constant (a = 3.078 Å). The film is one small, fully bonded network of about 2.3 g/cm³, which stands in for the glass. Interface 1 has 11 Si–O bonds to the film, with one C adatom on a hollow between three Si (the H3 site) and one C atom on a Si site of the top plane. Interface 2 has six C–Si and three C–O bonds to the film. The cell is one of 48 networks that were annealed by switching bonds under a model of springs, with eight H atoms on chosen sorts of site. The learned potential PET-MAD relaxed the lowest, and r²SCAN chose among eight for a low energy, a clean gap, a small field in the channel and a usual density. The cell was aged until 47 anneals and pushes with PET-MAD proposed nothing that r²SCAN put 0.01 eV lower. r²SCAN then relaxed its atoms and its period. A real interface has many local structures, and this is only one.", "method": "Plane-wave PAW DFT in our DFT code, with waves that fade out about a cutoff of 510 eV and end at 561, the one k-point (¼, ¼, ¼) and 0.01 eV of Gaussian smearing. The meta-GGA r²SCAN and the screened hybrid HSE06 each relaxed all the atoms, at a fixed lattice. The learned potential PET-MAD, which knows no charge, relaxed 11 starts of the bare defect and 17 with the passivant, and proposed their forms. Rough neutral single points, and then the relaxed states' orbitals, suggested which charges could be stable with the Fermi level between about -1.6 and 4.7 eV on HSE06's scale below. No charge past ±4 was tried, nor past ±2 in a cell that differs from the clean one only by an O atom or an added H. r²SCAN relaxed the likeliest forms, and any that were built by rule, with the charge +1, 0 or −1 when bare and +2, +1, 0, −1 or −2 with the passivant. HSE06 relaxed the lowest of them, and further starts. Each charge's lowest state was then solved again with a free spin and a search for lower electronic states. A charge counts only if it stays at the defect, and its periodic images are removed by this study's own solution of Komsa and Pasquarello's model for layered dielectrics. The single points are only of the charges that HSE06 holds. So small a cell can't show a shallow level. A layer's band edges are calculated apart, in the same functional on a k-mesh, and lined up by the potential at its inner atoms. They are the bulk material's, and lack a thin layer's confinement, though a monolayer's are those of the lone sheet. A crystal's have r²SCAN's shift from spin–orbit coupling, which nothing else has, and a glass's lie in the tails of its bands. No energy has vibrations or temperature.", "known_errors": "Against 10 measured activation energies of H₂'s reaction with dangling bonds and of the H's loss, with zero-point terms, HSE06 was 0.35 eV off on average (16% of their size). That missed our marks, but beat predicting no change between like cases. The others' mean misses were: HISS 0.36 eV (17%), r²SCAN 0.39 eV (18%). At the Si and Ge of a channel, its barriers counted from H₂ in the gas were on average 0.33 eV too low (21%), and its energies to free an H atom 0.48 eV too high (18%). Some of the measured barriers count from H₂ dissolved in the oxide, which could move that first error by 0.1 eV (6%) either way. Those are all in Si, SiGe, SiC or SiO₂, and no other material's, passivant's or step's energy was checked. r²SCAN's anharmonic X–H stretches were on average 2.6% from 12 measured ones, some of them on free surfaces. That failed our check, as it did no better between like cases than predicting no change. Against 10 measured levels of dangling bonds at Si and SiC under SiO₂, HSE06 was 0.58 eV off on average (28% of the gap). That failed our check, as it did no better between like cases than predicting no change. On Si its +1/0 levels were on average 0.31 eV too low (28%), and its 0/−1 levels 0.13 eV too high (12%). On SiC those of a C adatom over a second-layer C, which may not be the measured centre, were 2.01 eV too high (62%). On the hollow site, which was tried afterwards, its +1/0 level was 0.43 eV too low (13%), and its 0/−1 level 0.92 eV too high (28%). Against 46 measured levels of main-group defects in bulk crystals, placed in the middle of such stacks' channels, HSE06 gave a value for 43, and was 0.13 eV off on average (7% of the gap). That missed our marks, but beat predicting no change between like cases. Against 24 measured levels of transition metals placed likewise, HSE06 was 0.18 eV off on average (13% of the gap). That passed our check. Against 9 measured levels in insulators, which are less surely assigned, HSE06 gave a value for 7, and was 0.54 eV off on average (8% of the insulator's calculated gap), mostly too low. That missed our marks, but beat predicting no change between like cases. Against 36 measured valence offsets at insulators, HSE06 was 0.73 eV off on average (36% of their size), mostly too low. That missed our marks, but beat predicting no change between like cases. HSE06's isotropic hyperfine couplings were a median of 22% from 9 measured ones. That missed our marks, but beat predicting no change between like cases. This stack's HSE06 barrier for holes from 4H-SiC into amorphous SiO₂, at its (0001) face, is 0.30 eV (11%) under the median of 4 laboratories' measurements, which span 1.1 eV. This stack's HSE06 barrier for electrons from the valence edge of 4H-SiC into amorphous SiO₂, at its (0001) face, is 1.05 eV (18%) under one laboratory's measurement. A 4×4 k-mesh moved r²SCAN's formation energies of seven defects by up to 0.03 eV (about 1%) in a stack on Si that is 12 Å wide, and a Si vacancy's by 0.18 eV (about 5%) in one of 11 Å. The search for forms had one round unless the method says two, and it can miss a lower one, above all in a glass. After one round, a harder search put some charge over 0.1 eV lower in r²SCAN in 18 of 70 random defects, by 0.55 eV on average (19% of those formation energies) and up to 1.3. After two, a third round did so in 8 of 50 others, by 0.47 eV on average (23% of those formation energies) and up to 1.0. A state with fewer than two unpaired electrons had our DFT code's light search for lower electronic states, and its standard one lowered none of 180 such states. In 139 defects, VASP's r²SCAN levels on the same structures differed by 0.02 eV on average (0.8% of the first layer's HSE06 gap). In 73 cases drawn at random, a wider search from another seed found a passivated form over 0.1 eV lower in r²SCAN for 21, by up to 3.44 eV (74% of its binding energy). In 69 cases, VASP's r²SCAN binding energy on the same structures differed by 0.03 eV on average (0.5%).", "notes": ["At a level outside the gap of 4H-SiC, one of the two charges would in time give its carrier to those bands. It stays at the defect here, since this thin cell's gap is wider or its own atoms hold it."], "conventions": "Edges, levels and orbitals count from each functional's own valence edge of 4H-SiC, where that layer comes nearest to the bare defect. A built-in field makes that edge vary with depth, which moves any energy that changes the charge. A binding energy is what it takes to remove the passivant, and a reaction energy is negative where passivation gives energy off. A solid element has its r²SCAN structure, with rVV10 for As, a dense k-mesh, and no spin unless it's Cr, Mn, Fe, Co or Ni. An energy at an edge or at mid-gap has the Fermi level there in 4H-SiC, and each defect in its lowest held charge. Atoms keep their numbers in the clean stack, added ones follow those, and z runs across the layers. Each near atom is at its periodic image nearest the defect, so a bond may cross the cell's edge. An IAO charge is an atom's charge in our DFT code's intrinsic atomic orbitals.", "band_edges_eV": {"HSE06": {"4H-SiC": {"valence": 0.0, "conduction": 3.13}, "amorphous SiO₂": {"valence": -2.52, "conduction": 4.95}}, "HISS": {"4H-SiC": {"valence": 0.0, "conduction": 3.67}, "amorphous SiO₂": {"valence": -2.87, "conduction": 5.67}}, "TASK": {"4H-SiC": {"valence": 0.0, "conduction": 2.96}, "amorphous SiO₂": {"valence": -2.3, "conduction": 6.19}}, "r²SCAN": {"4H-SiC": {"valence": 0.0, "conduction": 2.6}, "amorphous SiO₂": {"valence": -2.1, "conduction": 4.26}}, "G₀W₀ from HSE06, in the bulk crystal, on HSE06's scale, with no like correction to the defect's levels": {"known_error": "G₀W₀'s edges aren't shown to be better than the hybrids'. It has no vertex terms or vibrations, its gap of Si is 1.41 eV, or 26% over the 1.12 measured at room temperature, and a start from r²SCAN made seven crystals' gaps 6 to 15% narrower.", "4H-SiC": {"valence": -0.68, "conduction": 3.01}}}, "reaction_energy_at_mid-gap_eV": {"exchanging atoms with grey As and graphite": {"HSE06": -2.45, "HISS": -2.69, "r²SCAN": -2.44}}, "effect on the gap of 4H-SiC": {"bare, it has a deep level in the gap; with the passivant, it has a deep level in the gap": ["HSE06", "HISS"], "bare, it has a deep level in the gap; with the passivant, it is neutral across the gap": ["TASK", "r²SCAN"]}, "lowest_held_charges_as_the_Fermi_level_rises_through_that_gap": {"bare": {"HSE06": ["+1", "0"], "HISS": ["+1", "0"], "TASK": ["+1", "0"], "r²SCAN": ["+1", "0"]}, "passivated": {"HSE06": ["+1", "0"], "HISS": ["+1", "0"], "TASK": ["0"], "r²SCAN": ["0"]}}, "charge_transition_levels_eV": {"bare": {"+1/0": {"HSE06": 1.48, "HISS": 1.66, "TASK": 1.17, "r²SCAN": 1.05}, "0/−1": {"HSE06": 3.35, "HISS": 3.95, "TASK": 3.08, "r²SCAN": 2.87}}, "passivated": {"+2/+1": {"HSE06": -0.56, "HISS": -0.41, "TASK": -0.9}, "+1/0": {"HSE06": 0.16, "HISS": 0.46, "TASK": -0.29, "r²SCAN": -0.23}, "0/−2": {"HSE06": 4.01, "HISS": 4.46, "TASK": 3.7, "r²SCAN": 3.5}}}, "agreement_of_the_functionals": {"all_give_the_reaction_with_the_elements_one_sign": true}, "bare_at_mid-gap_in_HSE06": [{"charge": "0", "net_spin_moment_mu_B": 1, "atoms": [{"atom": "C169", "bonds_angstrom": {"C153": 1.575, "C152": 1.575, "C155": 1.578}, "bond_angles_degrees": [117.2, 117.7, 117.8], "iao_charge": 0.01, "iao_charge_in_the_clean_stack": -0.1}], "largest_move_of_a_host_atom_angstrom": {"within 5 Å": 0.17, "beyond": 0.01}, "hirshfeld_spins": {"C169": 0.57}, "hyperfine_couplings_MHz": [{"atom": "C169", "isotope": "C-13", "isotropic": 177.4, "principal_values": [105.4, 105.4, 321.3]}, {"atom": "Si137", "isotope": "Si-29", "isotropic": -73.7, "principal_values": [-85.5, -68.0, -67.5]}, {"atom": "Si140", "isotope": "Si-29", "isotropic": -73.6, "principal_values": [-85.3, -68.1, -67.5]}, {"atom": "C153", "isotope": "C-13", "isotropic": -19.7, "principal_values": [-21.7, -20.1, -17.3]}], "localised_orbitals": [{"eV": 1.12, "spin": "up", "filling": 1.0, "share_on_the_near_atoms": 0.83, "largest_shares": {"C169": 0.44}}], "included_correction_for_periodic_images_eV": 0.0}], "passivated_in_HSE06": [{"charge": "+2", "net_spin_moment_mu_B": 0, "atoms": [{"atom": "As281", "bonds_angstrom": {"C152": 1.848, "C155": 1.849, "C153": 1.852}, "bond_angles_degrees": [116.7, 117.1, 117.8], "iao_charge": 1.29}], "new_bonds_angstrom": {"C152–As281": 1.85, "C153–As281": 1.85, "C155–As281": 1.85}, "largest_move_of_a_host_atom_angstrom": {"within 5 Å": 0.25, "beyond": 0.06}, "localised_orbitals": [{"eV": 0.13, "spin": "both", "filling": 0.0, "share_on_the_near_atoms": 0.82, "largest_shares": {"As281": 0.42, "C152": 0.09, "C155": 0.09, "C153": 0.08}}], "included_correction_for_periodic_images_eV": 0.35}, {"charge": "+1", "net_spin_moment_mu_B": 1, "atoms": [{"atom": "As281", "bonds_angstrom": {"C152": 1.922, "C155": 1.923, "C153": 1.924}, "bond_angles_degrees": [109.3, 109.7, 110.3], "iao_charge": 0.97}], "new_bonds_angstrom": {"C152–As281": 1.92, "C153–As281": 1.92, "C155–As281": 1.92}, "largest_move_of_a_host_atom_angstrom": {"within 5 Å": 0.24, "beyond": 0.04}, "hirshfeld_spins": {"As281": 0.51, "C152": 0.08, "C155": 0.08}, "hyperfine_couplings_MHz": [{"atom": "As281", "isotope": "As-75", "isotropic": 978.6, "principal_values": [785.7, 786.9, 1363.2]}, {"atom": "C152", "isotope": "C-13", "isotropic": 14.8, "principal_values": [4.3, 4.9, 35.3]}, {"atom": "C155", "isotope": "C-13", "isotropic": 14.2, "principal_values": [3.9, 4.4, 34.4]}, {"atom": "C153", "isotope": "C-13", "isotropic": 12.5, "principal_values": [2.8, 3.5, 31.3]}], "localised_orbitals": [{"eV": 0.66, "spin": "down", "filling": 0.0, "share_on_the_near_atoms": 0.84, "largest_shares": {"As281": 0.46, "C152": 0.09, "C155": 0.09, "C153": 0.08}}], "included_correction_for_periodic_images_eV": 0.08}, {"charge": "0", "net_spin_moment_mu_B": 0, "atoms": [{"atom": "As281", "bonds_angstrom": {"C152": 2.008, "C155": 2.011, "C153": 2.015}, "bond_angles_degrees": [101.0, 101.4, 101.8], "iao_charge": 0.61}], "new_bonds_angstrom": {"C152–As281": 2.01, "C153–As281": 2.02, "C155–As281": 2.01}, "largest_move_of_a_host_atom_angstrom": {"within 5 Å": 0.22, "beyond": 0.04}, "localised_orbitals": [{"eV": -0.2, "spin": "both", "filling": 1.0, "share_on_the_near_atoms": 0.49, "largest_shares": {"As281": 0.24, "C152": 0.07, "C155": 0.06, "C153": 0.05}}], "included_correction_for_periodic_images_eV": 0.0, "near_atoms_angstrom": {"As281": [0.0, 0.0, 0.0], "C152": [-0.42, -1.75, -0.9], "C155": [1.74, 0.49, -0.88], "C153": [-1.3, 1.23, -0.93], "Si173": [2.1, 2.25, -0.36], "Si167": [-2.99, 0.74, -0.29], "Si166": [-2.15, -2.2, -0.38], "Si170": [-0.88, 2.96, -0.37], "Si177": [0.84, -2.99, -0.28], "Si172": [3.03, -0.72, -0.23], "O225": [-2.95, 0.45, 1.35], "O233": [1.91, 2.36, 1.27], "Si140": [1.71, 0.49, -2.79], "Si137": [-0.42, -1.71, -2.8], "Si138": [-1.28, 1.23, -2.82], "O241": [-0.96, 2.93, 1.26], "O264": [-2.31, -2.13, 1.27]}}, {"charge": "−2", "net_spin_moment_mu_B": 0, "atoms": [{"atom": "As281", "bonds_angstrom": {"C152": 2.026, "C155": 2.026}, "bond_angles_degrees": [102.1], "iao_charge": 0.12}], "new_bonds_angstrom": {"C152–As281": 2.03, "C155–As281": 2.03}, "largest_move_of_a_host_atom_angstrom": {"within 5 Å": 0.45, "beyond": 0.18}, "localised_orbitals": [{"eV": 0.62, "spin": "both", "filling": 1.0, "share_on_the_near_atoms": 0.53, "largest_shares": {"As281": 0.22, "C155": 0.08, "C152": 0.08, "C153": 0.05}}, {"eV": 1.57, "spin": "both", "filling": 1.0, "share_on_the_near_atoms": 0.63, "largest_shares": {"C153": 0.34, "As281": 0.11}}, {"eV": 3.38, "spin": "both", "filling": 1.0, "share_on_the_near_atoms": 0.77, "largest_shares": {"As281": 0.34, "C153": 0.14, "Si172": 0.06}}], "included_correction_for_periodic_images_eV": 0.43}], "charges_tried_and_not_held_with_the_passivant": {"HSE06": {"−1": "an electron lay in the stack's own empty states, wholly or in part"}, "r²SCAN": {"+2": "a hole lay in the stack's own filled states, wholly or in part", "−1": "an electron lay in the stack's own empty states, wholly or in part"}}, "run_times": ["r²SCAN relaxation in our DFT code, 4 runs (279 to 280 atoms): 35 to 208 s each on 16 vCPUs (AMD EPYC, Intel Xeon).", "search of the defect's forms with the learned potential PET-MAD, 2 runs (279 atoms): 244 to 259 s each on 16 vCPUs (Intel Xeon).", "r²SCAN single point with a search for lower states in our DFT code, 4 runs (279 to 280 atoms): 97 to 285 s each on 16 vCPUs (AMD EPYC, Intel Xeon).", "r²SCAN rough single points on the proposed forms in our DFT code, 3 runs (279 atoms): 46 to 110 s each on 16 vCPUs (AMD EPYC, Intel Xeon).", "HSE06 relaxation in our DFT code (280 atoms): 266 s on 16 vCPUs (AMD EPYC).", "HSE06 single point with a search for lower states in our DFT code, 4 runs (279 to 280 atoms): 32 to 41 s each on one H200.", "HSE06 relaxation in our DFT code, 3 runs (279 atoms): 14 to 23 s each on one H200.", "HISS single point with a search for lower states in our DFT code, 4 runs (279 to 280 atoms): 43 to 75 s each on one H200.", "TASK single point with a search for lower states in our DFT code, 4 runs (279 to 280 atoms): 117 to 280 s each on 16 vCPUs (AMD EPYC, Intel Xeon).", "r²SCAN relaxation in our DFT code, 13 runs (279 atoms): 10 to 28 s each on one H100.", "r²SCAN single point with a search for lower states in our DFT code, 3 runs (279 atoms): 11 to 14 s each on one H100.", "HSE06 relaxation in our DFT code, 5 runs (279 atoms): 15 to 53 s each on one H100.", "HSE06 single point with a search for lower states in our DFT code, 4 runs (279 atoms): 30 to 37 s each on one H100.", "HISS single point with a search for lower states in our DFT code, 4 runs (279 atoms): 46 to 92 s each on one H100.", "TASK single point with a search for lower states in our DFT code, 4 runs (279 atoms): 11 to 17 s each on one H100."]}